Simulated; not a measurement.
{"formula": "MoCoRu2", "space_group": "P4/mmm", "property": "altermagnetism and spin splitting", "method": {"name": "r²SCAN", "program": "dft", "known_error": "Its classing of a given order agreed with a second analysis for all 137 antiferromagnets in our tests, so it is as sure as the calculated order and structure."}, "notes": ["The remaining notes are on the crystal's structure and ground state.", "r²SCAN puts the magnetic metals Cr, Fe and Co too low in energy beside many of their compounds, so one that has been made can seem unstable, most of all where that element is among its competing phases.", "r²SCAN can give a metal moments that are too large, or that the real one lacks, and can choose the wrong order."], "caution": "The crystal's structure or ground state is in some doubt; see the notes after the results.", "values": {"is_altermagnet": false, "largest_spin_moment_within_a_sphere_μB": 1.24}, "structure": {"cell": {"a": 3.778, "c": 3.717}, "sites": [["Mo", "1a", 0, 0, 0], ["Co", "1c", 0.5, 0.5, 0], ["Ru", "2e", 0, 0.5, 0.5]], "relaxed_in": "r²SCAN", "starting_structure": "a calculated one from the Alexandria database"}, "ground_state": {"method": "r²SCAN", "program": "dft", "energy_above_hull_meV_per_atom": 109, "magnetic_order": "antiferromagnetic"}, "notes_on_the_results": {"notes": ["In the calculated order, spins are parallel out to 3.72 Å, and opposed in half of the Co–Co pairs at 3.78 Å and in half at 5.30 Å. The real crystal's pattern can be another.", "It isn't an altermagnet, since a translation takes one spin's atoms to the other's, which makes the two spins' bands the same at every k-point. None of the orders that were searched is one.", "The remaining notes are on the crystal's structure and ground state.", "In its magnetic order, a distortion strains the crystal by up to 0.7%, which is averaged out in the structure that is given."]}}